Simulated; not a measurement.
{"formula": "CsGaThS4", "space_group": "P2_1/m", "property": "spin–orbit splittings at the band edges", "method": {"name": "r²SCAN with spin–orbit coupling", "program": "dft", "known_error": "In our tests on 11 semiconductors with no atom heavier than tellurium, r²SCAN's split-off energies were typically 5% under the measured ones (in Carrier and Wei, arXiv:cond-mat/0403409), while its gaps are usually too narrow, and its spin splittings have had only one test against measurement (Sakano et al., arXiv:1205.3005)."}, "notes": ["The bands, and so the gap, were made self-consistent with spin–orbit coupling, with no atom moved.", "The crystal has an inversion, which with time reversal keeps every level twofold, so no band's spins are split.", "Coordinates of k are in the reciprocal axes of the conventional cell.", "The remaining notes are on the crystal's structure and ground state.", "The gap in r²SCAN+rVV10 is typically 20 to 30% too narrow, by our tests."], "structure": {"cell": {"a": 6.514, "b": 6.687, "c": 9.436, "beta": 109.55}, "sites": [["Cs", "2e", 0.2463, 0.25, 0.4428], ["Ga", "2e", 0.715, 0.25, 0.8304], ["Th", "2e", 0.2653, 0.25, 0.9479], ["S", "2e", 0.9132, 0.25, 0.6785], ["S", "2e", 0.9357, 0.25, 0.0743], ["S", "4f", 0.4793, 0.5095, 0.802]], "relaxed_in": "r²SCAN+rVV10", "starting_structure": "a calculated one from the Alexandria database"}, "values": {"r²SCAN_gap_without_the_coupling_eV": 2.59, "r²SCAN_gap_with_the_coupling_eV": 2.59, "valence_top_at": "Γ", "conduction_bottom_at": "near k = (0.46, 0, −0.17)", "valence_spin_splitting_meV": 0, "valence_spin_splitting_coefficient_α_eV_Å": 0, "conduction_spin_splitting_meV": 0, "conduction_spin_splitting_coefficient_α_eV_Å": 0}, "ground_state": {"method": "r²SCAN+rVV10", "program": "dft", "energy_above_hull_meV_per_atom": 43, "magnetic_order": "none"}, "notes_on_the_results": {"notes": ["Without the coupling, neither edge is a threefold level that lies clear of the other bands, so no split-off energy is given."]}, "run_times": {"this_property": ["r²SCAN single point, 2 runs (14 atoms): 17 s (24 k-points) and 41 s (96 k-points) on 4 vCPUs (Intel Xeon).", "r²SCAN single point with band energies, 2 runs (14 atoms, 24 k-points): 11 s (bands at 84 k-points) and 13 s (bands at 45 k-points) on 16 vCPUs (Intel Xeon).", "r²SCAN single point with band energies (14 atoms, 24 k-points, bands at 20 k-points): 24 s on 4 vCPUs (Intel Xeon).", "r²SCAN+SOC single point with band energies (14 atoms, 24 k-points, with a search for the band edges over many further k-points): 27 s on 16 vCPUs (Intel Xeon).", "Together these used 19 vCPU-minutes."]}}